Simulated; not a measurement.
{"formula": "YAlO3", "space_group": "Pnma", "property": "the elastic constants, and the bulk, shear and Young's moduli, in a hybrid", "method": {"name": "small strains in a hybrid, starting from the crystal as relaxed in r²SCAN0", "program": "dft", "run_in": "r²SCAN0", "as_run": ["The DFT code strained the relaxed crystal in r²SCAN0. Its stresses are corrected for a coarse k-mesh by runs of r²SCAN."], "in_general": "The crystal is strained slightly along each independent direction, in the hybrid that relaxed it and its own magnetic order. Each cell's atoms are relaxed on a coarse k-mesh, and r²SCAN's change of stress on a fine one corrects for that, except in a magnetic or correlated insulator, or where a strain nearly closes r²SCAN's gap. The moduli are Hill's means at 0 K. The DFT code relaxes the crystal and each strained cell's atoms, and gives the stresses. Our own scripts combine them and fit the constants."}, "notes": ["The DFT code strained the relaxed crystal in r²SCAN0. Its stresses are corrected for a coarse k-mesh by runs of r²SCAN."], "structure": {"cell": {"a": 5.295, "b": 7.332, "c": 5.152}, "sites": [["Y", "4c", 0.0526, 0.25, 0.4882], ["Al", "4a", 0, 0, 0], ["O", "4c", 0.4789, 0.25, 0.5826], ["O", "8d", 0.2068, 0.5436, 0.7064]], "relaxed_in": "r²SCAN0", "starting_structure": "a calculated one from the Materials Project"}, "values": {"bulk_modulus_in_GPa": 222, "shear_modulus_in_GPa": 134, "Young's_modulus_in_GPa": 334}, "notes_on_the_results": {"notes": ["Elastic constants in GPa (atoms relaxed under strains of about 1%, x along a and y in the plane of a and b): C₁₁ = 334, C₁₂ = 144, C₁₃ = 138, C₂₂ = 383, C₂₃ = 155, C₃₃ = 412, C₄₄ = 157, C₅₅ = 114, C₆₆ = 181.", "A polycrystal, by Hill's mean: bulk modulus 222 GPa, shear modulus 134 GPa, Young's modulus 334 GPa, Poisson's ratio 0.25.", "Held at the hybrid's lattice and not its own, and with its atoms relaxed, r²SCAN gives a bulk modulus of 225 GPa and a shear modulus of 131 GPa."]}, "run_times": {"this_calculation": ["r²SCAN relaxation in a fixed cell for the elastic constants, 7 runs (20 atoms, 96 k-points, 4 steps): 7 to 19 s each on 16 vCPUs, summing to 74 s.", "r²SCAN0 relaxation in a fixed cell for the elastic constants, 6 runs (20 atoms, 3×3×3 k-mesh): from 15 s (3 steps) to 37 s (4 steps) on 16 vCPUs, summing to 2.3 min.", "r²SCAN single point for the elastic constants, 12 runs (20 atoms): from 3 s (3×3×3 k-mesh) to 10 s (96 k-points) on 4 vCPUs, summing to 81 s.", "Together these used 62 vCPU-minutes."]}}